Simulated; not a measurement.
{"material": "HfRu on Ge(110)", "family": "metallic compounds on silicon and germanium", "design": {"semiconductor": "Ge", "face": "(110)", "contact": "HfRu"}, "name": "HfRu on Ge(110)", "semiconductor": "Ge", "semiconductor_face": "(110)", "contact": "HfRu", "contact_structure": "relaxed from COD 1538250", "contact_space_group": "Pm-3m", "spin": "none, so any magnetic order is left out", "terminating_element": null, "segregated_element": null, "method": "Periodic cells of alternating semiconductor and contact, each with two interfaces and its own orientation of the contact, which takes the strain. The learned potential PET-MAD chose each cell's endings and arrangement. Our DFT code then relaxed all but the semiconductor's middle in r²SCAN (PAW, 480 eV). A barrier joins r²SCAN's Fermi level to the bulk's HSE06 band edges through the electrostatic potential in that middle, with spin–orbit coupling in the valence edge. It and the interface energy are means of the cell's two interfaces. The interface energy is against the bulk semiconductor and the strained contact, whose strain energy is the learned potential's, at the chemical potentials given, which are in the middle of any range that is left free, and against the pure element for any added atoms. That with no reservoir has each cell at the potentials that favour it least, of those that the two crystals allow. A relaxation has settled once its forces are under 0.12 eV/Å and the next step promises under 0.03 eV, or once they are under 0.35 eV/Å and two steps have gained under 0.03 eV.", "check_against_measurements": {"summary": "This method failed its comparison with measurements on such contacts. Against published barriers of 12 compound contacts on Si and Ge, half of them sputtered nitrides and most with one reading, it was 0.30 eV off (root mean square). The difference between two contacts was 0.36 eV off, which is worse than the 0.26 eV of predicting none, and had the right sign in only 7 of 18 pairs that differ by 0.2 eV or more. Three of the nitrides, including the worst miss, had an amorphous layer at the interface, which the calculation lacks, but it fails without them too. SiGe and interface energies are unchecked. So these values are this method's, and aren't known to be a real contact's.", "properties": {}}, "known_limit": "In the comparison with measurements, six of the seven contacts on Ge whose electron barriers were calculated under 0.35 eV measure 0.49 to 0.60 eV. So a low calculated electron barrier on Ge, or a high one for holes, is probably not a real contact's.", "notes": ["every interface is clean and at 0 K; the search lets the outer 3 to 4 Å of each crystal mix, which for a reactive metal can take up most or all of the contact, as that may be only 11 Å thick", "the search is short and can miss the lowest arrangement, and the barriers have no image lowering or band bending", "the k-mesh is shifted to leave out the zone's centre, so states at a band's very edge aren't sampled; a negative barrier means that the Fermi level lies in the band, and its size is rough", "VASP supplied the band edges' small steps from the k-mesh to the true extrema, and the spin–orbit shift"], "caution": "Some of these results are doubtful; see the notes after them.", "electron_barrier_eV": 0.43, "hole_barrier_eV": 0.22, "hse06_band_gap_eV": 0.65, "interface_energy_J_per_m2": 1.09, "interface_energy_with_no_reservoir_J_per_m2": 1.36, "values_are": "means over the cells", "cells_without_a_result": 0, "barrier_standard_error_eV": 0.07, "barrier_standard_error_is": "from the 0.14 eV by which such a contact's cells usually scatter", "chemical_potentials_against_the_elements_eV": {"Ge": 0.0, "Hf": -0.86, "Ru": -0.86}, "cells": [{"contact_face": "(110)", "contact_strains_percent": [1.4, 1.4], "area_angstrom2": 45.6, "formula": "Ge48Hf18Ru15", "electron_barrier_eV": 0.32, "hole_barrier_eV": 0.33, "interface_energy_J_per_m2": 1.01, "k_mesh": [6, 4, 1], "largest_force_eV_per_angstrom": 0.228, "relaxation_settled": true, "thickest_mixed_layer_angstrom": 2.0, "contact_atoms": 33, "contact_atoms_over_3.6_angstrom_from_the_semiconductors": 14, "structure_from_the_learned_potential": {"lattice_angstrom": [[0.0, 5.676, 0.0], [-8.027, 0.0, 0.0], [-2.669, -2.762, 36.428]], "species": ["Hf", "Hf", "Hf", "Ru", "Ru", "Ru", "Ru", "Ru", "Hf", "Hf", "Hf", "Ge", "Ge", "Ge", "Ge", "Ge", "Ge", "Ge", "Ge", "Ge", "Ge", "Ge", "Ge", "Ge", "Ge", "Ge", "Ge", "Ge", "Ge", "Ge", "Ge", "Ge", "Ge", "Ge", "Ge", "Ge", "Ge", "Ge", "Ge", "Ge", "Ge", "Ge", "Ge", "Ge", "Ge", "Ge", "Ge", "Ge", "Ge", "Ge", "Ge", "Ge", "Ge", "Ge", "Ge", "Ge", "Hf", "Hf", "Hf", "Ge", "Ru", "Ge", "Ge", "Ru", "Ru", "Hf", "Ru", "Hf", "Hf", "Ru", "Ru", "Ru", "Hf", "Hf", "Hf", "Ru", "Ru", "Ru", "Hf", "Hf", "Hf"], "cartesian_positions_angstrom": [[-0.922, 3.456, -14.588], [-3.601, 1.544, -14.573], [-6.283, 5.327, -14.547], [-0.93, 0.619, -14.59], [-6.277, 2.48, -14.58], [-3.611, 4.394, -14.554], [-2.289, 2.508, -12.452], [-4.944, 0.632, -12.436], [-7.65, 1.568, -12.304], [-2.269, 5.298, -12.262], [-4.862, 3.416, -12.21], [-7.57, 4.327, -12.062], [-2.079, 1.606, -10.169], [-5.916, 1.449, -10.091], [-4.008, 5.544, -10.083], [-0.053, 0.063, -9.933], [-5.994, 2.827, -8.046], [-2.019, 2.828, -8.037], [-4.012, 4.246, -8.017], [-8.024, 4.23, -8.014], [-6.02, 1.419, -6.02], [-2.007, 1.419, -6.02], [-4.013, 0.0, -6.02], [0.0, 0.0, -6.02], [-4.013, 4.257, -4.013], [0.0, 4.257, -4.013], [-2.007, 2.838, -4.013], [-6.02, 2.838, -4.013], [-2.007, 1.419, -2.007], [-6.02, 1.419, -2.007], [0.0, 0.0, -2.007], [-4.013, 0.0, -2.007], [0.0, 4.257, 0.0], [-4.013, 4.257, 0.0], [-6.02, 2.838, 0.0], [-2.007, 2.838, 0.0], [-6.02, 1.419, 2.007], [-2.007, 1.419, 2.007], [-4.013, 0.0, 2.007], [0.0, 0.0, 2.007], [-4.013, 4.257, 4.013], [0.0, 4.257, 4.013], [-2.007, 2.838, 4.013], [-6.02, 2.838, 4.013], [-2.007, 1.419, 6.02], [-6.02, 1.419, 6.02], [0.0, 0.0, 6.02], [-4.013, 0.0, 6.02], [-7.979, 4.238, 7.984], [-4.048, 4.222, 8.016], [-1.992, 2.868, 7.991], [-6.032, 2.736, 8.185], [-3.999, 5.774, 9.906], [-7.974, 5.55, 10.035], [-1.92, 1.569, 10.088], [-6.079, 1.456, 10.452], [-2.071, 4.216, 11.14], [-3.789, 1.08, 12.496], [-6.86, 4.712, 12.588], [-4.278, 3.902, 12.725], [-6.359, 1.84, 12.906], [-1.186, 0.391, 12.926], [-0.789, 2.808, 13.071], [-4.963, 5.453, 14.923], [-2.252, 1.585, 15.041], [-2.289, 4.428, 14.871], [-7.584, 3.513, 15.142], [-4.964, 2.592, 15.059], [-7.602, 0.688, 15.108], [-0.937, 5.4, 17.297], [-6.259, 1.622, 17.327], [-3.577, 3.523, 17.252], [-0.93, 2.587, 17.316], [-6.259, 4.474, 17.326], [-3.582, 0.655, 17.262], [-7.612, 3.506, 19.576], [-4.921, 5.415, 19.574], [-2.26, 1.622, 19.572], [-7.613, 0.681, 19.582], [-4.924, 2.562, 19.569], [-2.255, 4.463, 19.571]]}, "structure_relaxed_in_r2scan": {"lattice_angstrom": [[0.0, 5.676, 0.0], [-8.027, 0.0, 0.0], [-2.696, -2.714, 36.443]], "species": ["Hf", "Hf", "Hf", "Ru", "Ru", "Ru", "Ru", "Ru", "Hf", "Hf", "Hf", "Ge", "Ge", "Ge", "Ge", "Ge", "Ge", "Ge", "Ge", "Ge", "Ge", "Ge", "Ge", "Ge", "Ge", "Ge", "Ge", "Ge", "Ge", "Ge", "Ge", "Ge", "Ge", "Ge", "Ge", "Ge", "Ge", "Ge", "Ge", "Ge", "Ge", "Ge", "Ge", "Ge", "Ge", "Ge", "Ge", "Ge", "Ge", "Ge", "Ge", "Ge", "Ge", "Ge", "Ge", "Ge", "Hf", "Hf", "Hf", "Ge", "Ru", "Ge", "Ge", "Ru", "Ru", "Hf", "Ru", "Hf", "Hf", "Ru", "Ru", "Ru", "Hf", "Hf", "Hf", "Ru", "Ru", "Ru", "Hf", "Hf", "Hf"], "cartesian_positions_angstrom": [[-0.914, 3.411, -14.593], [-3.584, 1.476, -14.566], [-6.248, 5.299, -14.593], [-0.88, 0.513, -14.516], [-6.268, 2.439, -14.554], [-3.585, 4.35, -14.544], [-2.346, 2.489, -12.444], [-4.974, 0.553, -12.385], [-7.684, 1.697, -12.3], [-2.252, 5.221, -12.226], [-4.877, 3.378, -12.232], [-7.459, 4.492, -12.155], [-2.116, 1.609, -10.16], [-5.94, 1.492, -10.085], [-4.032, 5.563, -10.065], [-0.064, 0.121, -9.933], [-6.004, 2.847, -8.034], [-2.015, 2.832, -8.034], [-4.015, 4.247, -8.013], [-8.03, 4.252, -8.033], [-6.02, 1.419, -6.02], [-2.007, 1.419, -6.02], [-4.013, 0.0, -6.02], [0.0, 0.0, -6.02], [-4.013, 4.257, -4.013], [0.0, 4.257, -4.013], [-2.007, 2.838, -4.013], [-6.02, 2.838, -4.013], [-2.007, 1.419, -2.007], [-6.02, 1.419, -2.007], [0.0, 0.0, -2.007], [-4.013, 0.0, -2.007], [0.0, 4.257, 0.0], [-4.013, 4.257, 0.0], [-6.02, 2.838, 0.0], [-2.007, 2.838, 0.0], [-6.02, 1.419, 2.007], [-2.007, 1.419, 2.007], [-4.013, 0.0, 2.007], [0.0, 0.0, 2.007], [-4.013, 4.257, 4.013], [0.0, 4.257, 4.013], [-2.007, 2.838, 4.013], [-6.02, 2.838, 4.013], [-2.007, 1.419, 6.02], [-6.02, 1.419, 6.02], [0.0, 0.0, 6.02], [-4.013, 0.0, 6.02], [-8.001, 4.252, 7.991], [-4.038, 4.225, 8.025], [-1.992, 2.836, 8.002], [-6.042, 2.756, 8.176], [-4.028, 5.79, 9.921], [-7.987, 5.611, 10.013], [-1.956, 1.592, 10.148], [-6.101, 1.501, 10.439], [-2.079, 4.259, 11.097], [-3.824, 1.065, 12.538], [-6.826, 4.784, 12.572], [-4.256, 3.912, 12.777], [-6.359, 1.779, 12.943], [-1.217, 0.393, 12.931], [-0.737, 2.809, 13.05], [-4.977, 5.435, 15.006], [-2.286, 1.588, 15.067], [-2.291, 4.391, 14.889], [-7.588, 3.519, 15.148], [-4.973, 2.577, 15.097], [-7.626, 0.686, 15.139], [-0.931, 5.38, 17.341], [-6.269, 1.61, 17.361], [-3.586, 3.511, 17.305], [-0.94, 2.58, 17.341], [-6.262, 4.468, 17.349], [-3.583, 0.64, 17.272], [-7.608, 3.505, 19.602], [-4.926, 5.398, 19.615], [-2.267, 1.613, 19.592], [-7.614, 0.67, 19.605], [-4.928, 2.554, 19.594], [-2.268, 4.459, 19.591]]}}, {"contact_face": "(111)", "contact_strains_percent": [1.4, -0.6], "area_angstrom2": 91.1, "formula": "Ge99Hf32Ru34", "electron_barrier_eV": 0.63, "hole_barrier_eV": 0.02, "interface_energy_J_per_m2": 1.2, "depth_of_the_deepest_atom_whose_bonding_differs_from_the_bulks_angstrom": 4.1, "k_mesh": [4, 2, 1], "largest_force_eV_per_angstrom": 0.052, "relaxation_settled": true, "thickest_mixed_layer_angstrom": 1.7, "contact_atoms": 66, "contact_atoms_over_3.6_angstrom_from_the_semiconductors": 35, "structure_from_the_learned_potential": {"lattice_angstrom": [[-8.027, 0.0, 0.0], [-4.013, -11.351, 0.0], [0.831, 5.373, 36.916]], "species": ["Hf", "Hf", "Hf", "Hf", "Hf", "Ru", "Ru", "Ru", "Ru", "Ru", "Hf", "Hf", "Hf", "Hf", "Hf", "Ru", "Ru", "Ru", "Ru", "Ge", "Ge", "Ge", "Ge", "Ge", "Ge", "Ge", "Ge", "Hf", "Ge", "Ge", "Ge", "Ge", "Ge", "Ge", "Ge", "Ge", "Ge", "Ge", "Ge", "Ge", "Ge", "Ge", "Ge", "Ge", "Ge", "Ge", "Ge", "Ge", "Ge", "Ge", "Ge", "Ge", "Ge", "Ge", "Ge", "Ge", "Ge", "Ge", "Ge", "Ge", "Ge", "Ge", "Ge", "Ge", "Ge", "Ge", "Ge", "Ge", "Ge", "Ge", "Ge", "Ge", "Ge", "Ge", "Ge", "Ge", "Ge", "Ge", "Ge", "Ge", "Ge", "Ge", "Ge", "Ge", "Ge", "Ge", "Ge", "Ge", "Ge", "Ge", "Ge", "Ge", "Ge", "Ge", "Ge", "Ge", "Ge", "Ge", "Ge", "Ge", "Ge", "Ge", "Ge", "Ge", "Ge", "Ge", "Ge", "Ge", "Ge", "Ge", "Ge", "Ge", "Ge", "Hf", "Ge", "Ge", "Ge", "Ge", "Ge", "Ge", "Ru", "Ru", "Ru", "Ru", "Ru", "Hf", "Hf", "Hf", "Hf", "Hf", "Ru", "Ru", "Ru", "Ru", "Ru", "Hf", "Hf", "Hf", "Hf", "Hf", "Ru", "Ru", "Ru", "Ru", "Ru", "Hf", "Hf", "Hf", "Hf", "Hf", "Ru", "Ru", "Ru", "Ru", "Ru", "Hf", "Hf", "Hf", "Hf", "Hf", "Ru", "Ru", "Ru", "Ru", "Ru"], "cartesian_positions_angstrom": [[-3.97, -0.682, -16.362], [-7.964, -7.544, -16.365], [-8.003, -2.949, -16.298], [-4.001, -5.207, -16.313], [-3.998, -9.816, -16.289], [-9.315, -9.779, -15.515], [-9.333, -5.205, -15.509], [-5.358, -2.998, -15.443], [-1.262, -0.695, -15.403], [-5.382, -7.544, -15.389], [-2.651, -7.488, -14.559], [-2.785, -2.781, -14.352], [-6.646, -5.311, -14.366], [-6.386, -0.733, -14.321], [-6.723, -9.946, -14.238], [-3.938, -9.728, -13.72], [-8.017, -2.936, -13.659], [-8.188, -7.608, -13.68], [-3.929, -5.198, -13.698], [-9.311, -5.172, -13.093], [-9.513, -9.687, -12.982], [-0.716, -0.58, -12.764], [-4.832, -7.427, -12.801], [-5.599, -3.198, -12.721], [-3.826, -1.052, -12.272], [-1.783, -2.894, -11.817], [-6.913, -7.88, -11.554], [-9.896, -7.204, -11.46], [-4.185, -11.192, -10.328], [-10.092, -9.814, -10.255], [-5.867, -4.27, -10.287], [-3.932, -5.854, -10.19], [-4.103, 0.018, -10.035], [-6.216, -9.763, -10.033], [-7.819, -5.843, -10.018], [-1.894, -4.376, -9.867], [-8.021, -1.322, -8.185], [-6.045, -2.892, -8.153], [-10.036, -8.537, -8.063], [-4.003, -7.08, -8.03], [-4.048, -1.448, -8.048], [-6.007, -8.502, -7.962], [-8.003, -7.119, -7.949], [-1.974, -2.802, -7.986], [-10.033, -9.932, -6.02], [-6.02, -9.932, -6.02], [-6.02, -4.257, -6.02], [-2.007, -4.257, -6.02], [-8.027, -5.676, -6.02], [-4.013, -5.676, -6.02], [-8.027, -11.351, -6.02], [-4.013, -11.351, -6.02], [-8.027, -7.095, -4.013], [-4.013, -7.095, -4.013], [-4.013, -1.419, -4.013], [-8.027, -1.419, -4.013], [-6.02, -2.838, -4.013], [-2.007, -2.838, -4.013], [-6.02, -8.514, -4.013], [-10.033, -8.514, -4.013], [-6.02, -4.257, -2.007], [-2.007, -4.257, -2.007], [-6.02, -9.932, -2.007], [-10.033, -9.932, -2.007], [-8.027, -11.351, -2.007], [-4.013, -11.351, -2.007], [-4.013, -5.676, -2.007], [-8.027, -5.676, -2.007], [-4.013, -1.419, 0.0], [-8.027, -1.419, 0.0], [-4.013, -7.095, 0.0], [-8.027, -7.095, 0.0], [-6.02, -8.514, 0.0], [-10.033, -8.514, 0.0], [-2.007, -2.838, 0.0], [-6.02, -2.838, 0.0], [-6.02, -9.932, 2.007], [-10.033, -9.932, 2.007], [-2.007, -4.257, 2.007], [-6.02, -4.257, 2.007], [-4.013, -5.676, 2.007], [-8.027, -5.676, 2.007], [-4.013, -11.351, 2.007], [-8.027, -11.351, 2.007], [-4.013, -7.095, 4.013], [-8.027, -7.095, 4.013], [-8.027, -1.419, 4.013], [-4.013, -1.419, 4.013], [-2.007, -2.838, 4.013], [-6.02, -2.838, 4.013], [-10.033, -8.514, 4.013], [-6.02, -8.514, 4.013], [-2.007, -4.257, 6.02], [-6.02, -4.257, 6.02], [-10.033, -9.932, 6.02], [-6.02, -9.932, 6.02], [-4.013, -11.351, 6.02], [-8.027, -11.351, 6.02], [-8.027, -5.676, 6.02], [-4.013, -5.676, 6.02], [-8.041, -1.547, 7.894], [-5.926, -2.769, 7.95], [-7.938, -7.229, 7.986], [-2.109, -2.889, 8.079], [-10.025, -8.554, 8.048], [-3.895, -6.961, 8.16], [-5.903, -8.624, 8.198], [-3.805, -0.932, 8.236], [-2.748, -5.118, 9.682], [-6.328, -10.657, 9.862], [-7.135, -3.603, 10.0], [-8.242, -5.859, 9.98], [-8.042, -0.396, 10.01], [-4.222, -2.729, 10.132], [-10.554, -9.767, 10.16], [-5.415, -0.27, 11.323], [-1.911, -2.175, 11.544], [-5.824, -8.717, 11.553], [-5.614, -4.689, 11.591], [-10.018, -6.746, 11.671], [-7.235, -2.06, 11.968], [-7.247, -6.676, 12.255], [-7.155, -11.294, 12.24], [-3.173, -4.442, 12.288], [-3.287, -8.801, 12.296], [-4.518, -11.165, 12.885], [-8.562, -9.002, 12.884], [-8.521, -4.389, 12.952], [-4.541, -6.684, 13.125], [-4.52, -2.192, 13.151], [-9.899, -11.23, 13.927], [-1.82, -2.146, 14.037], [-5.9, -4.396, 14.062], [-5.891, -8.955, 14.063], [-9.856, -6.675, 14.109], [-7.219, -2.119, 14.906], [-7.185, -11.204, 14.936], [-7.234, -6.695, 14.959], [-3.17, -8.977, 14.965], [-3.148, -4.427, 15.013], [-4.517, -2.137, 15.882], [-4.514, -11.224, 15.845], [-8.543, -8.967, 15.852], [-4.523, -6.685, 15.906], [-8.522, -4.402, 15.873], [-9.859, -6.698, 16.861], [-5.855, -4.406, 16.85], [-1.828, -2.126, 16.833], [-9.859, -11.233, 16.814], [-5.856, -8.95, 16.842], [-3.168, -4.414, 17.776], [-7.176, -2.143, 17.739], [-7.19, -11.213, 17.747], [-3.17, -8.958, 17.769], [-7.18, -6.681, 17.782], [-8.527, -8.963, 18.712], [-4.489, -6.684, 18.733], [-8.526, -4.409, 18.692], [-4.489, -2.139, 18.721], [-4.498, -11.211, 18.682], [-9.814, -6.688, 19.668], [-5.829, -4.43, 19.674], [-1.828, -2.121, 19.605], [-9.861, -11.24, 19.646], [-5.849, -8.927, 19.657]]}, "structure_relaxed_in_r2scan": {"lattice_angstrom": [[-8.027, 0.0, 0.0], [-4.013, -11.351, 0.0], [0.837, 5.378, 36.898]], "species": ["Hf", "Hf", "Hf", "Hf", "Hf", "Ru", "Ru", "Ru", "Ru", "Ru", "Hf", "Hf", "Hf", "Hf", "Hf", "Ru", "Ru", "Ru", "Ru", "Ge", "Ge", "Ge", "Ge", "Ge", "Ge", "Ge", "Ge", "Hf", "Ge", "Ge", "Ge", "Ge", "Ge", "Ge", "Ge", "Ge", "Ge", "Ge", "Ge", "Ge", "Ge", "Ge", "Ge", "Ge", "Ge", "Ge", "Ge", "Ge", "Ge", "Ge", "Ge", "Ge", "Ge", "Ge", "Ge", "Ge", "Ge", "Ge", "Ge", "Ge", "Ge", "Ge", "Ge", "Ge", "Ge", "Ge", "Ge", "Ge", "Ge", "Ge", "Ge", "Ge", "Ge", "Ge", "Ge", "Ge", "Ge", "Ge", "Ge", "Ge", "Ge", "Ge", "Ge", "Ge", "Ge", "Ge", "Ge", "Ge", "Ge", "Ge", "Ge", "Ge", "Ge", "Ge", "Ge", "Ge", "Ge", "Ge", "Ge", "Ge", "Ge", "Ge", "Ge", "Ge", "Ge", "Ge", "Ge", "Ge", "Ge", "Ge", "Ge", "Ge", "Ge", "Hf", "Ge", "Ge", "Ge", "Ge", "Ge", "Ge", "Ru", "Ru", "Ru", "Ru", "Ru", "Hf", "Hf", "Hf", "Hf", "Hf", "Ru", "Ru", "Ru", "Ru", "Ru", "Hf", "Hf", "Hf", "Hf", "Hf", "Ru", "Ru", "Ru", "Ru", "Ru", "Hf", "Hf", "Hf", "Hf", "Hf", "Ru", "Ru", "Ru", "Ru", "Ru", "Hf", "Hf", "Hf", "Hf", "Hf", "Ru", "Ru", "Ru", "Ru", "Ru"], "cartesian_positions_angstrom": [[-3.975, -0.673, -16.379], [-7.976, -7.516, -16.398], [-8.008, -2.926, -16.321], [-4.019, -5.214, -16.359], [-4.0, -9.814, -16.319], [-9.321, -9.76, -15.547], [-9.349, -5.213, -15.556], [-5.352, -2.978, -15.489], [-1.309, -0.671, -15.428], [-5.399, -7.529, -15.447], [-2.655, -7.471, -14.562], [-2.804, -2.812, -14.403], [-6.689, -5.301, -14.384], [-6.294, -0.745, -14.288], [-6.735, -9.912, -14.309], [-3.952, -9.71, -13.747], [-8.059, -2.943, -13.702], [-8.198, -7.558, -13.694], [-3.984, -5.213, -13.753], [-9.388, -5.095, -13.117], [-9.526, -9.652, -13.012], [-0.59, -0.556, -12.77], [-4.875, -7.444, -12.842], [-5.645, -3.28, -12.678], [-4.015, -1.178, -12.282], [-1.752, -2.647, -11.789], [-6.912, -7.852, -11.549], [-9.892, -7.173, -11.451], [-4.185, -11.147, -10.288], [-10.064, -9.803, -10.238], [-5.827, -4.242, -10.253], [-3.933, -5.861, -10.179], [-4.119, -0.028, -10.06], [-6.26, -9.769, -10.057], [-7.776, -5.824, -10.018], [-1.888, -4.362, -9.972], [-8.017, -1.321, -8.177], [-6.037, -2.878, -8.126], [-10.04, -8.527, -8.044], [-4.01, -7.076, -8.032], [-4.031, -1.453, -8.047], [-6.02, -8.508, -7.979], [-8.013, -7.101, -7.952], [-1.952, -2.826, -8.004], [-10.033, -9.932, -6.02], [-6.02, -9.932, -6.02], [-6.02, -4.257, -6.02], [-2.007, -4.257, -6.02], [-8.027, -5.676, -6.02], [-4.013, -5.676, -6.02], [-8.027, -11.351, -6.02], [-4.013, -11.351, -6.02], [-8.027, -7.095, -4.013], [-4.013, -7.095, -4.013], [-4.013, -1.419, -4.013], [-8.027, -1.419, -4.013], [-6.02, -2.838, -4.013], [-2.007, -2.838, -4.013], [-6.02, -8.514, -4.013], [-10.033, -8.514, -4.013], [-6.02, -4.257, -2.007], [-2.007, -4.257, -2.007], [-6.02, -9.932, -2.007], [-10.033, -9.932, -2.007], [-8.027, -11.351, -2.007], [-4.013, -11.351, -2.007], [-4.013, -5.676, -2.007], [-8.027, -5.676, -2.007], [-4.013, -1.419, 0.0], [-8.027, -1.419, 0.0], [-4.013, -7.095, 0.0], [-8.027, -7.095, 0.0], [-6.02, -8.514, 0.0], [-10.033, -8.514, 0.0], [-2.007, -2.838, 0.0], [-6.02, -2.838, 0.0], [-6.02, -9.932, 2.007], [-10.033, -9.932, 2.007], [-2.007, -4.257, 2.007], [-6.02, -4.257, 2.007], [-4.013, -5.676, 2.007], [-8.027, -5.676, 2.007], [-4.013, -11.351, 2.007], [-8.027, -11.351, 2.007], [-4.013, -7.095, 4.013], [-8.027, -7.095, 4.013], [-8.027, -1.419, 4.013], [-4.013, -1.419, 4.013], [-2.007, -2.838, 4.013], [-6.02, -2.838, 4.013], [-10.033, -8.514, 4.013], [-6.02, -8.514, 4.013], [-2.007, -4.257, 6.02], [-6.02, -4.257, 6.02], [-10.033, -9.932, 6.02], [-6.02, -9.932, 6.02], [-4.013, -11.351, 6.02], [-8.027, -11.351, 6.02], [-8.027, -5.676, 6.02], [-4.013, -5.676, 6.02], [-8.095, -1.557, 7.877], [-5.956, -2.718, 7.899], [-7.932, -7.232, 7.988], [-2.144, -2.92, 8.102], [-10.028, -8.551, 8.046], [-3.888, -6.964, 8.148], [-5.889, -8.612, 8.215], [-3.883, -0.949, 8.244], [-2.79, -5.142, 9.674], [-6.316, -10.697, 9.807], [-7.083, -3.577, 9.984], [-8.222, -5.792, 9.943], [-8.034, -0.406, 9.973], [-4.214, -2.763, 10.13], [-10.582, -9.778, 10.144], [-5.392, -0.251, 11.316], [-1.888, -2.203, 11.49], [-5.84, -8.725, 11.56], [-5.648, -4.713, 11.577], [-9.983, -6.726, 11.668], [-7.205, -2.014, 11.961], [-7.256, -6.665, 12.247], [-7.125, -11.208, 12.221], [-3.213, -4.378, 12.266], [-3.25, -8.78, 12.311], [-4.504, -11.127, 12.878], [-8.559, -8.98, 12.913], [-8.515, -4.358, 12.97], [-4.533, -6.677, 13.101], [-4.51, -2.156, 13.148], [-9.879, -11.207, 13.973], [-1.812, -2.106, 14.025], [-5.872, -4.367, 14.082], [-5.874, -8.922, 14.078], [-9.861, -6.646, 14.111], [-7.204, -2.094, 14.891], [-7.177, -11.177, 14.944], [-7.218, -6.667, 14.96], [-3.165, -8.956, 14.971], [-3.148, -4.402, 15.006], [-4.504, -2.116, 15.871], [-4.512, -11.197, 15.831], [-8.531, -8.938, 15.848], [-4.52, -6.658, 15.892], [-8.517, -4.375, 15.839], [-9.861, -6.674, 16.845], [-5.854, -4.385, 16.829], [-1.821, -2.106, 16.803], [-9.853, -11.21, 16.803], [-5.85, -8.927, 16.828], [-3.164, -4.39, 17.744], [-7.18, -2.12, 17.698], [-7.186, -11.199, 17.716], [-3.171, -8.933, 17.743], [-7.179, -6.66, 17.746], [-8.527, -8.94, 18.684], [-4.49, -6.661, 18.704], [-8.525, -4.389, 18.658], [-4.489, -2.13, 18.693], [-4.5, -11.194, 18.652], [-9.823, -6.667, 19.618], [-5.835, -4.398, 19.621], [-1.836, -2.106, 19.562], [-9.87, -11.217, 19.597], [-5.842, -8.923, 19.615]]}}, {"contact_face": "(100)", "contact_strains_percent": [1.4, -4.4], "area_angstrom2": 91.1, "formula": "Ge96Hf41Ru36", "electron_barrier_eV": 0.4, "hole_barrier_eV": 0.25, "interface_energy_J_per_m2": 0.96, "rough_electron_barriers_at_the_semiconductors_upper_and_lower_faces_from_the_field_in_its_middle_eV": [0.35, 0.46], "k_mesh": [4, 2, 1], "largest_force_eV_per_angstrom": 0.148, "relaxation_settled": true, "thickest_mixed_layer_angstrom": 0.6, "contact_atoms": 77, "contact_atoms_over_3.6_angstrom_from_the_semiconductors": 41, "structure_from_the_learned_potential": {"lattice_angstrom": [[4.013, 5.676, 0.0], [-12.04, 5.676, 0.0], [4.381, 0.927, 38.205]], "species": ["Hf", "Hf", "Hf", "Hf", "Hf", "Hf", "Hf", "Hf", "Hf", "Ru", "Ru", "Ru", "Ru", "Ru", "Ru", "Ru", "Ru", "Ru", "Ge", "Ge", "Hf", "Hf", "Hf", "Hf", "Hf", "Hf", "Hf", "Ge", "Ge", "Ge", "Ge", "Ge", "Ge", "Ge", "Ge", "Ge", "Ge", "Ge", "Ge", "Ge", "Ge", "Ge", "Ge", "Ge", "Ge", "Ge", "Ge", "Ge", "Ge", "Ge", "Ge", "Ge", "Ge", "Ge", "Ge", "Ge", "Ge", "Ge", "Ge", "Ge", "Ge", "Ge", "Ge", "Ge", "Ge", "Ge", "Ge", "Ge", "Ge", "Ge", "Ge", "Ge", "Ge", "Ge", "Ge", "Ge", "Ge", "Ge", "Ge", "Ge", "Ge", "Ge", "Ge", "Ge", "Ge", "Ge", "Ge", "Ge", "Ge", "Ge", "Ge", "Ge", "Ge", "Ge", "Ge", "Ge", "Ge", "Ge", "Ge", "Ge", "Ge", "Ge", "Ge", "Ge", "Ge", "Ge", "Ge", "Ge", "Ge", "Ge", "Ge", "Ge", "Ge", "Ge", "Ge", "Ge", "Ge", "Ge", "Ge", "Hf", "Hf", "Hf", "Hf", "Hf", "Hf", "Hf", "Ge", "Ge", "Ru", "Ru", "Ru", "Ru", "Ru", "Ru", "Ru", "Ru", "Ru", "Hf", "Hf", "Hf", "Hf", "Hf", "Hf", "Hf", "Hf", "Hf", "Ru", "Ru", "Ru", "Ru", "Ru", "Ru", "Ru", "Ru", "Ru", "Hf", "Hf", "Hf", "Hf", "Hf", "Hf", "Hf", "Hf", "Hf", "Ru", "Ru", "Ru", "Ru", "Ru", "Ru", "Ru", "Ru", "Ru"], "cartesian_positions_angstrom": [[-7.928, 3.92, -15.751], [1.437, 2.042, -15.761], [-1.68, 2.642, -15.757], [-1.245, 5.786, -15.756], [-7.039, 10.243, -15.755], [-4.375, 6.426, -15.743], [-7.489, 7.08, -15.727], [-4.809, 3.273, -15.732], [1.88, 5.183, -15.717], [-3.022, 4.507, -14.146], [-9.284, 5.837, -14.131], [-5.729, 8.34, -14.113], [-2.564, 7.673, -14.113], [0.547, 7.021, -14.089], [-0.358, 0.793, -14.062], [0.114, 3.888, -14.055], [-8.815, 9.028, -14.045], [-6.165, 5.184, -14.002], [1.463, 2.079, -12.757], [-1.704, 2.645, -12.745], [-7.967, 3.818, -12.471], [-4.348, 6.501, -12.447], [-1.304, 5.712, -12.442], [-6.997, 10.327, -12.429], [-7.693, 7.128, -12.374], [-4.706, 3.234, -12.371], [1.869, 5.263, -12.328], [-6.159, 5.215, -11.008], [-5.889, 8.313, -10.604], [-2.802, 7.731, -10.473], [-3.169, 5.028, -10.345], [-10.293, 7.198, -10.25], [-1.702, 1.874, -10.244], [-8.682, 5.258, -10.196], [-0.195, 7.292, -10.209], [-0.231, 4.856, -10.148], [3.803, 5.529, -10.116], [-2.014, 8.493, -8.149], [-6.021, 8.509, -8.071], [-10.007, 8.445, -8.063], [-3.95, 4.29, -8.086], [-8.045, 9.936, -8.022], [-8.066, 4.284, -7.989], [-1.971, 2.828, -7.956], [0.05, 4.15, -7.886], [-6.02, 7.095, -6.02], [-2.007, 7.095, -6.02], [-10.033, 7.095, -6.02], [-2.007, 1.419, -6.02], [-8.027, 5.676, -6.02], [-4.013, 5.676, -6.02], [0.0, 0.0, -6.02], [0.0, 5.676, -6.02], [-8.027, 4.257, -4.013], [-4.013, 4.257, -4.013], [-8.027, 9.932, -4.013], [0.0, 4.257, -4.013], [-6.02, 8.514, -4.013], [-6.02, 2.838, -4.013], [2.007, 2.838, -4.013], [-2.007, 2.838, -4.013], [-6.02, 7.095, -2.007], [-2.007, 7.095, -2.007], [-10.033, 7.095, -2.007], [-2.007, 1.419, -2.007], [-8.027, 5.676, -2.007], [-4.013, 5.676, -2.007], [0.0, 0.0, -2.007], [0.0, 5.676, -2.007], [-8.027, 4.257, 0.0], [-4.013, 4.257, 0.0], [-8.027, 9.932, 0.0], [0.0, 4.257, 0.0], [-6.02, 8.514, 0.0], [-6.02, 2.838, 0.0], [2.007, 2.838, 0.0], [-2.007, 2.838, 0.0], [-6.02, 7.095, 2.007], [-2.007, 7.095, 2.007], [-10.033, 7.095, 2.007], [-2.007, 1.419, 2.007], [-8.027, 5.676, 2.007], [-4.013, 5.676, 2.007], [0.0, 0.0, 2.007], [0.0, 5.676, 2.007], [-8.027, 4.257, 4.013], [-4.013, 4.257, 4.013], [-8.027, 9.932, 4.013], [0.0, 4.257, 4.013], [-6.02, 8.514, 4.013], [-6.02, 2.838, 4.013], [2.007, 2.838, 4.013], [-2.007, 2.838, 4.013], [-6.02, 7.095, 6.02], [-2.007, 7.095, 6.02], [-10.033, 7.095, 6.02], [-2.007, 1.419, 6.02], [-8.027, 5.676, 6.02], [-4.013, 5.676, 6.02], [0.0, 0.0, 6.02], [0.0, 5.676, 6.02], [1.949, 2.926, 7.904], [-8.011, 4.233, 7.993], [-8.032, 9.892, 8.029], [-0.068, 4.307, 8.051], [-5.998, 2.827, 8.068], [-6.001, 8.483, 8.051], [-2.024, 2.81, 8.083], [-4.005, 4.299, 8.13], [-10.153, 6.972, 9.669], [-7.956, 5.877, 9.822], [-7.994, 11.092, 10.152], [-0.036, 5.582, 10.143], [-2.049, 1.451, 10.153], [-1.905, 7.225, 10.165], [-5.94, 7.293, 10.21], [-3.969, 5.657, 10.291], [-8.384, 4.038, 11.384], [1.059, 2.699, 11.459], [0.089, 7.447, 12.455], [-6.329, 5.498, 12.439], [-9.668, 6.175, 12.544], [-6.533, 8.722, 12.541], [-3.087, 7.774, 12.589], [-0.64, 4.319, 12.585], [-0.855, 0.91, 12.584], [-3.531, 4.781, 12.86], [-9.318, 9.336, 12.978], [-8.434, 4.215, 14.131], [-5.322, 3.555, 14.186], [0.904, 2.316, 14.224], [1.318, 5.482, 14.233], [-7.992, 7.355, 14.244], [-2.223, 2.926, 14.253], [-1.754, 6.11, 14.259], [-4.879, 6.718, 14.27], [-7.538, 10.561, 14.296], [-6.662, 5.457, 15.846], [-9.764, 6.108, 15.886], [-6.213, 8.631, 15.871], [0.023, 7.368, 15.885], [-3.106, 7.993, 15.885], [-0.436, 4.208, 15.891], [-0.874, 1.061, 15.907], [-3.553, 4.832, 15.908], [-9.353, 9.259, 15.922], [-5.334, 3.577, 17.533], [-1.768, 6.102, 17.542], [-2.211, 2.948, 17.55], [-8.448, 4.21, 17.52], [-4.888, 6.731, 17.535], [-7.556, 10.521, 17.549], [-8.0, 7.368, 17.536], [1.352, 5.469, 17.54], [0.911, 2.319, 17.539], [-3.105, 7.997, 19.176], [-3.552, 4.842, 19.181], [0.014, 7.365, 19.178], [-6.222, 8.627, 19.161], [-6.668, 5.475, 19.16], [-9.343, 9.257, 19.178], [-9.786, 6.105, 19.178], [-0.431, 4.21, 19.18], [-0.876, 1.057, 19.178], [-5.338, 3.584, 20.81], [-1.769, 6.104, 20.826], [-2.215, 2.946, 20.814], [-8.455, 4.221, 20.816], [-4.887, 6.744, 20.805], [-7.559, 10.516, 20.811], [-8.006, 7.371, 20.812], [1.352, 5.463, 20.801], [0.911, 2.314, 20.814]]}, "structure_relaxed_in_r2scan": {"lattice_angstrom": [[4.013, 5.676, 0.0], [-12.04, 5.676, 0.0], [4.631, 1.02, 38.089]], "species": ["Hf", "Hf", "Hf", "Hf", "Hf", "Hf", "Hf", "Hf", "Hf", "Ru", "Ru", "Ru", "Ru", "Ru", "Ru", "Ru", "Ru", "Ru", "Ge", "Ge", "Hf", "Hf", "Hf", "Hf", "Hf", "Hf", "Hf", "Ge", "Ge", "Ge", "Ge", "Ge", "Ge", "Ge", "Ge", "Ge", "Ge", "Ge", "Ge", "Ge", "Ge", "Ge", "Ge", "Ge", "Ge", "Ge", "Ge", "Ge", "Ge", "Ge", "Ge", "Ge", "Ge", "Ge", "Ge", "Ge", "Ge", "Ge", "Ge", "Ge", "Ge", "Ge", "Ge", "Ge", "Ge", "Ge", "Ge", "Ge", "Ge", "Ge", "Ge", "Ge", "Ge", "Ge", "Ge", "Ge", "Ge", "Ge", "Ge", "Ge", "Ge", "Ge", "Ge", "Ge", "Ge", "Ge", "Ge", "Ge", "Ge", "Ge", "Ge", "Ge", "Ge", "Ge", "Ge", "Ge", "Ge", "Ge", "Ge", "Ge", "Ge", "Ge", "Ge", "Ge", "Ge", "Ge", "Ge", "Ge", "Ge", "Ge", "Ge", "Ge", "Ge", "Ge", "Ge", "Ge", "Ge", "Ge", "Ge", "Hf", "Hf", "Hf", "Hf", "Hf", "Hf", "Hf", "Ge", "Ge", "Ru", "Ru", "Ru", "Ru", "Ru", "Ru", "Ru", "Ru", "Ru", "Hf", "Hf", "Hf", "Hf", "Hf", "Hf", "Hf", "Hf", "Hf", "Ru", "Ru", "Ru", "Ru", "Ru", "Ru", "Ru", "Ru", "Ru", "Hf", "Hf", "Hf", "Hf", "Hf", "Hf", "Hf", "Hf", "Hf", "Ru", "Ru", "Ru", "Ru", "Ru", "Ru", "Ru", "Ru", "Ru"], "cartesian_positions_angstrom": [[-8.174, 3.846, -15.72], [1.192, 1.979, -15.717], [-1.934, 2.579, -15.671], [-1.488, 5.732, -15.662], [-7.285, 10.168, -15.733], [-4.613, 6.368, -15.729], [-7.734, 7.015, -15.716], [-5.057, 3.206, -15.685], [1.629, 5.117, -15.666], [-3.258, 4.458, -14.131], [-9.528, 5.762, -14.131], [-5.987, 8.284, -14.119], [-2.805, 7.606, -14.02], [0.303, 6.936, -14.007], [-0.573, 0.727, -14.028], [-0.139, 3.79, -13.955], [-9.049, 8.963, -14.031], [-6.427, 5.123, -14.078], [1.236, 1.992, -12.721], [-1.945, 2.506, -12.598], [-8.206, 3.861, -12.46], [-4.733, 6.417, -12.554], [-1.55, 5.517, -12.262], [-7.223, 10.206, -12.398], [-7.99, 7.059, -12.345], [-4.911, 3.204, -12.404], [1.705, 5.205, -12.299], [-6.318, 5.182, -10.746], [-6.162, 8.164, -10.675], [-3.02, 7.642, -11.013], [-3.559, 4.87, -10.426], [-10.272, 7.211, -10.184], [-1.947, 1.462, -10.078], [-8.817, 5.216, -10.183], [-0.857, 7.646, -9.948], [0.119, 5.424, -10.035], [3.89, 5.524, -10.043], [-1.974, 8.59, -7.973], [-6.062, 8.398, -8.133], [-10.031, 8.491, -8.036], [-3.987, 4.349, -8.031], [-8.016, 9.902, -7.984], [-8.134, 4.217, -8.003], [-2.018, 2.851, -8.012], [0.027, 4.21, -7.956], [-6.02, 7.095, -6.02], [-2.007, 7.095, -6.02], [-10.033, 7.095, -6.02], [-2.007, 1.419, -6.02], [-8.027, 5.676, -6.02], [-4.013, 5.676, -6.02], [0.0, 0.0, -6.02], [0.0, 5.676, -6.02], [-8.027, 4.257, -4.013], [-4.013, 4.257, -4.013], [-8.027, 9.932, -4.013], [0.0, 4.257, -4.013], [-6.02, 8.514, -4.013], [-6.02, 2.838, -4.013], [2.007, 2.838, -4.013], [-2.007, 2.838, -4.013], [-6.02, 7.095, -2.007], [-2.007, 7.095, -2.007], [-10.033, 7.095, -2.007], [-2.007, 1.419, -2.007], [-8.027, 5.676, -2.007], [-4.013, 5.676, -2.007], [0.0, 0.0, -2.007], [0.0, 5.676, -2.007], [-8.027, 4.257, 0.0], [-4.013, 4.257, 0.0], [-8.027, 9.932, 0.0], [0.0, 4.257, 0.0], [-6.02, 8.514, 0.0], [-6.02, 2.838, 0.0], [2.007, 2.838, 0.0], [-2.007, 2.838, 0.0], [-6.02, 7.095, 2.007], [-2.007, 7.095, 2.007], [-10.033, 7.095, 2.007], [-2.007, 1.419, 2.007], [-8.027, 5.676, 2.007], [-4.013, 5.676, 2.007], [0.0, 0.0, 2.007], [0.0, 5.676, 2.007], [-8.027, 4.257, 4.013], [-4.013, 4.257, 4.013], [-8.027, 9.932, 4.013], [0.0, 4.257, 4.013], [-6.02, 8.514, 4.013], [-6.02, 2.838, 4.013], [2.007, 2.838, 4.013], [-2.007, 2.838, 4.013], [-6.02, 7.095, 6.02], [-2.007, 7.095, 6.02], [-10.033, 7.095, 6.02], [-2.007, 1.419, 6.02], [-8.027, 5.676, 6.02], [-4.013, 5.676, 6.02], [0.0, 0.0, 6.02], [0.0, 5.676, 6.02], [1.966, 2.931, 7.896], [-8.028, 4.243, 7.992], [-8.021, 9.903, 8.034], [-0.066, 4.284, 8.029], [-6.004, 2.857, 8.041], [-6.009, 8.478, 8.04], [-2.012, 2.781, 8.082], [-3.982, 4.28, 8.1], [-10.152, 6.951, 9.64], [-7.948, 5.88, 9.83], [-7.925, 11.022, 10.199], [-0.046, 5.586, 10.105], [-2.023, 1.384, 10.117], [-1.872, 7.27, 10.116], [-5.902, 7.272, 10.211], [-3.886, 5.679, 10.228], [-8.389, 4.037, 11.358], [1.039, 2.725, 11.381], [0.09, 7.482, 12.355], [-6.362, 5.536, 12.428], [-9.679, 6.184, 12.484], [-6.557, 8.765, 12.474], [-3.069, 7.81, 12.553], [-0.56, 4.367, 12.576], [-0.884, 0.939, 12.56], [-3.536, 4.816, 12.797], [-9.323, 9.345, 12.93], [-8.418, 4.255, 14.115], [-5.309, 3.589, 14.14], [0.92, 2.331, 14.186], [1.325, 5.527, 14.202], [-7.986, 7.361, 14.219], [-2.219, 2.968, 14.186], [-1.748, 6.141, 14.197], [-4.867, 6.752, 14.235], [-7.539, 10.58, 14.273], [-6.663, 5.487, 15.787], [-9.761, 6.132, 15.837], [-6.208, 8.664, 15.806], [0.028, 7.406, 15.818], [-3.104, 8.031, 15.829], [-0.433, 4.238, 15.852], [-0.87, 1.086, 15.856], [-3.551, 4.871, 15.84], [-9.346, 9.28, 15.867], [-5.326, 3.606, 17.465], [-1.762, 6.131, 17.471], [-2.208, 2.977, 17.486], [-8.448, 4.241, 17.451], [-4.882, 6.762, 17.471], [-7.557, 10.553, 17.495], [-8.0, 7.4, 17.478], [1.358, 5.497, 17.486], [0.911, 2.348, 17.483], [-3.101, 8.025, 19.098], [-3.549, 4.871, 19.106], [0.022, 7.386, 19.103], [-6.221, 8.656, 19.096], [-6.668, 5.508, 19.086], [-9.34, 9.284, 19.13], [-9.788, 6.133, 19.122], [-0.422, 4.237, 19.122], [-0.868, 1.081, 19.13], [-5.334, 3.614, 20.727], [-1.764, 6.127, 20.747], [-2.205, 2.968, 20.76], [-8.457, 4.251, 20.736], [-4.885, 6.774, 20.726], [-7.561, 10.545, 20.766], [-8.006, 7.399, 20.748], [1.36, 5.492, 20.749], [0.915, 2.342, 20.767]]}}, {"contact_face": "(210)", "contact_strains_percent": [1.4, -3.8], "area_angstrom2": 68.3, "formula": "Ge72Hf26Ru27", "electron_barrier_eV": 0.37, "hole_barrier_eV": 0.29, "interface_energy_J_per_m2": 1.18, "rough_electron_barriers_at_the_semiconductors_upper_and_lower_faces_from_the_field_in_its_middle_eV": [0.46, 0.27], "depth_of_the_deepest_atom_whose_bonding_differs_from_the_bulks_angstrom": 4.0, "k_mesh": [4, 4, 1], "largest_force_eV_per_angstrom": 0.06, "relaxation_settled": true, "thickest_mixed_layer_angstrom": 2.1, "contact_atoms": 53, "contact_atoms_over_3.6_angstrom_from_the_semiconductors": 27, "structure_from_the_learned_potential": {"lattice_angstrom": [[4.013, 5.676, 0.0], [-8.027, 5.676, 0.0], [0.025, -2.697, 36.252]], "species": ["Ru", "Ru", "Ru", "Hf", "Hf", "Hf", "Ru", "Ru", "Ru", "Hf", "Hf", "Hf", "Ru", "Ru", "Ge", "Ge", "Ge", "Ge", "Ge", "Hf", "Ge", "Ge", "Ge", "Ge", "Ge", "Ge", "Ge", "Ge", "Ge", "Ge", "Ge", "Ge", "Ge", "Ge", "Ge", "Ge", "Ge", "Ge", "Ge", "Ge", "Ge", "Ge", "Ge", "Ge", "Ge", "Ge", "Ge", "Ge", "Ge", "Ge", "Ge", "Ge", "Ge", "Ge", "Ge", "Ge", "Ge", "Ge", "Ge", "Ge", "Ge", "Ge", "Ge", "Ge", "Ge", "Ge", "Ge", "Ge", "Ge", "Ge", "Ge", "Ge", "Ge", "Ge", "Ge", "Ge", "Ge", "Ge", "Ge", "Ge", "Ge", "Hf", "Ge", "Ge", "Ge", "Ru", "Ge", "Ge", "Ge", "Ru", "Ru", "Ru", "Hf", "Hf", "Hf", "Ru", "Ru", "Ru", "Hf", "Hf", "Hf", "Ru", "Ru", "Ru", "Hf", "Hf", "Hf", "Ru", "Ru", "Ru", "Hf", "Hf", "Hf", "Ru", "Ru", "Ru", "Hf", "Hf", "Hf", "Ru", "Ru", "Ru", "Hf", "Hf", "Hf"], "cartesian_positions_angstrom": [[-2.808, 9.911, -15.068], [2.556, 6.143, -15.062], [-0.132, 8.039, -15.069], [-1.62, 3.095, -14.406], [-4.316, 5.006, -14.35], [-6.934, 6.868, -14.329], [-1.726, 5.755, -13.726], [0.925, 3.894, -13.711], [-4.382, 7.659, -13.64], [-4.586, 10.312, -12.836], [-1.85, 8.365, -12.885], [0.765, 6.481, -12.795], [-0.704, 1.747, -12.236], [-3.237, 3.559, -12.187], [-6.201, 8.12, -11.869], [-3.369, 6.101, -11.853], [-0.796, 4.26, -11.813], [-5.194, 4.087, -10.601], [-0.077, 0.06, -10.324], [-3.89, 8.473, -10.367], [-2.392, 1.919, -10.304], [-0.127, 5.709, -9.916], [-5.823, 6.575, -9.836], [-2.462, 6.36, -9.382], [-4.087, 10.051, -8.084], [-3.869, 4.471, -8.176], [-5.981, 8.413, -8.072], [-2.016, 2.853, -8.033], [-1.987, 8.584, -8.065], [0.067, 4.188, -8.032], [-2.007, 7.095, -6.02], [-6.02, 7.095, -6.02], [2.007, 7.095, -6.02], [-4.013, 5.676, -6.02], [-8.027, 5.676, -6.02], [0.0, 5.676, -6.02], [-4.013, 4.257, -4.013], [-4.013, 9.932, -4.013], [0.0, 4.257, -4.013], [-2.007, 8.514, -4.013], [-6.02, 8.514, -4.013], [-2.007, 2.838, -4.013], [-2.007, 7.095, -2.007], [-6.02, 7.095, -2.007], [2.007, 7.095, -2.007], [-4.013, 5.676, -2.007], [-8.027, 5.676, -2.007], [0.0, 5.676, -2.007], [-4.013, 4.257, 0.0], [-4.013, 9.932, 0.0], [0.0, 4.257, 0.0], [-2.007, 8.514, 0.0], [-6.02, 8.514, 0.0], [-2.007, 2.838, 0.0], [-2.007, 7.095, 2.007], [-6.02, 7.095, 2.007], [2.007, 7.095, 2.007], [-4.013, 5.676, 2.007], [-8.027, 5.676, 2.007], [0.0, 5.676, 2.007], [-4.013, 4.257, 4.013], [-4.013, 9.932, 4.013], [0.0, 4.257, 4.013], [-2.007, 8.514, 4.013], [-6.02, 8.514, 4.013], [-2.007, 2.838, 4.013], [-2.007, 7.095, 6.02], [-6.02, 7.095, 6.02], [2.007, 7.095, 6.02], [-4.013, 5.676, 6.02], [-8.027, 5.676, 6.02], [0.0, 5.676, 6.02], [-1.944, 2.903, 7.998], [-3.973, 9.779, 7.975], [-1.938, 8.443, 8.033], [1.992, 2.773, 8.116], [-3.718, 4.674, 8.171], [0.101, 4.389, 8.253], [1.85, 6.544, 9.62], [-2.225, 6.362, 9.56], [4.049, 5.548, 9.907], [-4.126, 2.776, 10.03], [-6.29, 7.22, 10.345], [-4.449, 5.488, 10.562], [-1.503, 3.396, 10.634], [-0.094, 5.404, 10.648], [-3.57, 8.819, 11.871], [1.865, 4.93, 12.027], [-1.112, 7.04, 12.125], [-7.811, 5.67, 12.426], [-2.523, 1.809, 12.32], [-5.188, 3.841, 12.419], [0.15, 2.771, 12.804], [-2.611, 4.708, 12.844], [-5.214, 6.69, 12.953], [-0.042, 5.405, 13.789], [-5.372, 9.205, 13.895], [-2.734, 7.333, 13.912], [2.534, 6.197, 14.534], [-2.829, 9.986, 14.556], [-0.139, 8.1, 14.562], [-1.639, 3.149, 15.142], [-6.987, 6.942, 15.218], [-4.314, 5.053, 15.221], [0.871, 3.874, 15.947], [-1.798, 5.76, 15.96], [-4.474, 7.665, 16.033], [-4.599, 10.324, 16.758], [0.748, 6.528, 16.718], [-1.921, 8.427, 16.766], [-0.73, 1.605, 17.453], [-3.406, 3.497, 17.459], [-6.083, 5.384, 17.482], [-6.228, 8.025, 18.206], [-0.876, 4.238, 18.181], [-3.55, 6.125, 18.2], [1.661, 4.987, 18.91], [-1.017, 6.88, 18.924], [-3.687, 8.775, 18.955], [-7.841, 5.724, 19.684], [-2.51, 1.949, 19.661], [-5.171, 3.835, 19.698], [0.052, 2.709, 20.387], [-2.633, 4.591, 20.385], [-5.302, 6.485, 20.412]]}, "structure_relaxed_in_r2scan": {"lattice_angstrom": [[4.013, 5.676, 0.0], [-8.027, 5.676, 0.0], [0.056, -2.684, 36.183]], "species": ["Ru", "Ru", "Ru", "Hf", "Hf", "Hf", "Ru", "Ru", "Ru", "Hf", "Hf", "Hf", "Ru", "Ru", "Ge", "Ge", "Ge", "Ge", "Ge", "Hf", "Ge", "Ge", "Ge", "Ge", "Ge", "Ge", "Ge", "Ge", "Ge", "Ge", "Ge", "Ge", "Ge", "Ge", "Ge", "Ge", "Ge", "Ge", "Ge", "Ge", "Ge", "Ge", "Ge", "Ge", "Ge", "Ge", "Ge", "Ge", "Ge", "Ge", "Ge", "Ge", "Ge", "Ge", "Ge", "Ge", "Ge", "Ge", "Ge", "Ge", "Ge", "Ge", "Ge", "Ge", "Ge", "Ge", "Ge", "Ge", "Ge", "Ge", "Ge", "Ge", "Ge", "Ge", "Ge", "Ge", "Ge", "Ge", "Ge", "Ge", "Ge", "Hf", "Ge", "Ge", "Ge", "Ru", "Ge", "Ge", "Ge", "Ru", "Ru", "Ru", "Hf", "Hf", "Hf", "Ru", "Ru", "Ru", "Hf", "Hf", "Hf", "Ru", "Ru", "Ru", "Hf", "Hf", "Hf", "Ru", "Ru", "Ru", "Hf", "Hf", "Hf", "Ru", "Ru", "Ru", "Hf", "Hf", "Hf", "Ru", "Ru", "Ru", "Hf", "Hf", "Hf"], "cartesian_positions_angstrom": [[-2.793, 9.964, -15.051], [2.549, 6.182, -15.069], [-0.122, 8.063, -15.072], [-1.61, 3.126, -14.391], [-4.314, 5.044, -14.324], [-6.919, 6.899, -14.319], [-1.714, 5.805, -13.708], [0.941, 3.943, -13.7], [-4.378, 7.71, -13.626], [-4.561, 10.346, -12.838], [-1.851, 8.414, -12.836], [0.74, 6.502, -12.794], [-0.653, 1.781, -12.241], [-3.257, 3.608, -12.174], [-6.238, 8.234, -11.823], [-3.352, 6.149, -11.83], [-0.806, 4.269, -11.76], [-5.076, 4.077, -10.492], [-0.143, 0.062, -10.279], [-3.898, 8.503, -10.39], [-2.305, 1.891, -10.284], [-0.124, 5.771, -9.894], [-5.906, 6.607, -9.842], [-2.466, 6.395, -9.35], [-4.068, 10.026, -8.054], [-3.855, 4.458, -8.172], [-5.982, 8.429, -8.049], [-2.006, 2.856, -8.028], [-1.964, 8.555, -8.05], [0.071, 4.202, -8.028], [-2.007, 7.095, -6.02], [-6.02, 7.095, -6.02], [2.007, 7.095, -6.02], [-4.013, 5.676, -6.02], [-8.027, 5.676, -6.02], [0.0, 5.676, -6.02], [-4.013, 4.257, -4.013], [-4.013, 9.932, -4.013], [0.0, 4.257, -4.013], [-2.007, 8.514, -4.013], [-6.02, 8.514, -4.013], [-2.007, 2.838, -4.013], [-2.007, 7.095, -2.007], [-6.02, 7.095, -2.007], [2.007, 7.095, -2.007], [-4.013, 5.676, -2.007], [-8.027, 5.676, -2.007], [0.0, 5.676, -2.007], [-4.013, 4.257, 0.0], [-4.013, 9.932, 0.0], [0.0, 4.257, 0.0], [-2.007, 8.514, 0.0], [-6.02, 8.514, 0.0], [-2.007, 2.838, 0.0], [-2.007, 7.095, 2.007], [-6.02, 7.095, 2.007], [2.007, 7.095, 2.007], [-4.013, 5.676, 2.007], [-8.027, 5.676, 2.007], [0.0, 5.676, 2.007], [-4.013, 4.257, 4.013], [-4.013, 9.932, 4.013], [0.0, 4.257, 4.013], [-2.007, 8.514, 4.013], [-6.02, 8.514, 4.013], [-2.007, 2.838, 4.013], [-2.007, 7.095, 6.02], [-6.02, 7.095, 6.02], [2.007, 7.095, 6.02], [-4.013, 5.676, 6.02], [-8.027, 5.676, 6.02], [0.0, 5.676, 6.02], [-1.942, 2.858, 8.032], [-4.0, 9.744, 7.962], [-1.976, 8.41, 8.048], [1.924, 2.779, 8.11], [-3.652, 4.688, 8.159], [0.034, 4.402, 8.228], [1.845, 6.513, 9.673], [-2.224, 6.337, 9.471], [4.043, 5.496, 9.894], [-4.078, 2.802, 10.0], [-6.358, 7.241, 10.34], [-4.434, 5.549, 10.483], [-1.476, 3.4, 10.635], [-0.124, 5.433, 10.66], [-3.561, 8.849, 11.8], [1.869, 4.919, 11.997], [-1.128, 7.061, 12.096], [-7.806, 5.707, 12.41], [-2.517, 1.789, 12.286], [-5.162, 3.854, 12.346], [0.165, 2.81, 12.797], [-2.594, 4.741, 12.84], [-5.186, 6.75, 12.913], [-0.029, 5.431, 13.779], [-5.367, 9.24, 13.895], [-2.708, 7.375, 13.901], [2.547, 6.245, 14.496], [-2.807, 10.04, 14.514], [-0.118, 8.144, 14.522], [-1.625, 3.183, 15.14], [-6.969, 6.978, 15.21], [-4.291, 5.096, 15.194], [0.898, 3.918, 15.931], [-1.772, 5.813, 15.934], [-4.448, 7.71, 16.006], [-4.573, 10.363, 16.726], [0.765, 6.572, 16.694], [-1.9, 8.472, 16.729], [-0.708, 1.643, 17.407], [-3.384, 3.54, 17.42], [-6.058, 5.424, 17.43], [-6.201, 8.072, 18.167], [-0.853, 4.286, 18.148], [-3.522, 6.173, 18.167], [1.691, 5.038, 18.881], [-0.988, 6.933, 18.896], [-3.656, 8.827, 18.918], [-7.814, 5.778, 19.628], [-2.475, 1.994, 19.614], [-5.135, 3.889, 19.639], [0.081, 2.759, 20.326], [-2.604, 4.644, 20.344], [-5.273, 6.54, 20.35]]}}], "notes_on_the_results": {"notes": ["at electron barriers under 0.28 eV the Fermi level is inside r²SCAN's own conduction band, whose electrons may hold the barrier up", "in 3 of its 4 cells the two crystals have mixed, so the interface isn't abrupt: the barrier there is that of the mixed layer found, and not of the contact's own crystal and face, and the interface energy includes the heat of that reaction, as far as this thin cell and short search let it go", "the search could add or remove atoms at the chemical potentials given, as if from a reservoir, and the interface energy includes what that gained; had the two crystals been their only source, with pure elements left over, the same cells would give 1.36 J/m², or less if those elements reacted in turn"]}, "run_times": ["structure search with the learned potential PET-MAD, 5 runs (81 to 187 atoms): 365 to 1,101 s each on 16 vCPUs (AMD EPYC, Intel Xeon).", "r²SCAN relaxation in our DFT code, 4 runs (81 to 173 atoms): 121 to 1,360 s each on 16 vCPUs (AMD EPYC).", "r²SCAN single point in our DFT code (81 atoms): 425 s on 16 vCPUs (AMD EPYC).", "r²SCAN single point in our DFT code, 2 runs (165 to 173 atoms): 163 to 190 s each on 60 vCPUs (AMD EPYC).", "r²SCAN single point in our DFT code (125 atoms): 255 s on 16 vCPUs (AMD EPYC)."]}